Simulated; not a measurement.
{"formula": "BiScO4", "space_group": "Cmmm", "property": "point defect", "of": {"defect": "interstitial Bi"}, "method": {"name": "DD-RSH-CAM supercell at one k-point, with the atoms held where r²SCAN left them after a search in PBEsol, and corrected for its size", "program": "VASP 6.6.1, with our DFT code for the band gap and the permittivities, and pydefect 0.10.1 for the correction", "known_error": "This sort of defect wasn't checked systematically, but donors' levels deeper than 0.1 eV were 0.4 eV from measured ones on average, and anion vacancies' 0.2 eV."}, "notes": ["Charges from +5 to −1 were calculated, in a supercell of 72 atoms whose images lie 9.7 Å apart. There, at one mean-value k-point, away from Γ, VASP relaxed 30 defect structures with PBEsol, and then, with r²SCAN, the best at each charge that the defect held. A relaxation stops, often at its first step in the second functional, once it is predicted to gain under 4 meV more in the first or 8 meV in the second, and that gain is counted. One that runs out of steps may have up to 50 meV left. The size correction (after Kumagai and Oba) uses a static permittivity of 16.5 to 17.6 by axis.", "In our tests on nine oxides of Zn, Cd or main-group metals, DD-RSH-CAM's gap was always wider than the measured one, by 0.7 eV on average. So this gap may be too wide, and levels may lie nearer one edge or both than is given."], "caution": "Some of these results are doubtful; see the notes after them.", "structure": {"cell": {"a": 6.735, "b": 6.992, "c": 3.282}, "sites": [["Bi", "2a", 0, 0, 0], ["Sc", "2c", 0.5, 0, 0.5], ["O", "4g", 0.3059, 0, 0], ["O", "4j", 0, 0.1952, 0.5]], "relaxed_in": "r²SCAN", "starting_structure": "a calculated one from the Alexandria database"}, "values": {"host_band_gap_eV": 2.66, "stable_charges": [5, 3, 0], "further_charges_may_be_stable": true, "transition_levels": [{"charges": "+5/+3", "above_valence_band_eV": 1.47, "below_conduction_band_eV": 1.19}, {"charges": "+3/0", "above_valence_band_eV": 2.52, "below_conduction_band_eV": 0.14}]}, "ground_state": {"method": "r²SCAN", "program": "our DFT code", "energy_above_hull_meV_per_atom": 22, "magnetic_order": "none"}, "notes_on_the_results": {"notes": ["VASP then ran DD-RSH-CAM on eight of the defect's structures and on the perfect cell, with the atoms held. Those are the states that were stable in r²SCAN or might become so, and the hybrid hasn't tested any other charge. The valence-band top is the perfect cell's highest level, moved by r²SCAN's step from its k-point to the true top, and the gap of 2.7 eV is DD-RSH-CAM's by our DFT code. These values leave out spin–orbit coupling, which widens the ground state's gap by 0.04 eV. DD-RSH-CAM's share of exact exchange falls from 100% at short range to 18% at long range, which is the inverse of the crystal's electronic permittivity, and is half way between at 0.3 Å.", "As the Fermi level rises through the gap, the defect's charge goes from +5 to +3, then 0. (+5/+3) lies 1.47 eV above the valence-band top and 1.19 eV below the conduction-band bottom. It takes more than one electron at once, but there the charge +4 lies 0.03 eV higher, so near that a negative U isn't shown. (+3/0) lies 2.52 eV above the valence-band top and 0.14 eV below the conduction-band bottom. It takes more than one electron at once (negative U), and there the charge +2 lies 0.03 eV higher by a hydrogen-like estimate and +1 lies 0.12 eV higher by a hydrogen-like estimate. No negative state was found to be stable in the gap (though the crossing (0/−1) lies only 0.23 eV inside the conduction band).", "Counting from the valence-band top, the study from r²SCAN's energies, in HSE06's gap of 1.7 eV, has (+5/+4) at 0.86 eV; (+4/+3) at 0.87 eV; (+3/+2) shallow, about 0.11 eV from the conduction-band bottom by a hydrogen-like model; (+2/+1) shallow, about 0.05 eV from the conduction-band bottom by a hydrogen-like model; (+1/0) shallow, about 0.013 eV from the conduction-band bottom by a hydrogen-like model. That puts (+5/+4) 0.88 eV and (+4/+3) 0.88 eV below HSE06's conduction-band bottom.", "At a charge of +3, it has 6 O at 2.13 to 2.51 Å, and one Sc atom has moved 2.4 Å away from it. At a charge of +5, it has 6 O at 2.03 to 2.30 Å, and one Sc atom has moved 2.6 Å away from it. At a charge of 0, with one unpaired electron and 49% of the atoms' spin on two O, it has 6 O at 2.11 to 2.25 Å, and 2 Bi atoms have moved 0.9 Å away from it.", "At a charge of +1, DD-RSH-CAM leaves a force of 0.9 eV/Å, net of any in the perfect cell, on an atom of a localised state that misses being stable by 0.36 eV, so that state might gain up to some tenths of an eV by relaxing.", "At a charge of +5 the correction for the cell's size is 4.0 eV. It takes the charge as a point, and hasn't been tested here at so high a charge, so what rests on that state is less sure than usual.", "Each charge's spin was chosen at a k-point that splits degenerate levels, and in PBEsol unless another came close there, so a higher one may be the true one. Only its likeliest places were calculated, so a lower one may have been missed. At a charge of +3 and +5 it has pushed one Sc so far that it may have taken that atom's site, and left that atom as the interstitial. The two may then cost less apart. Only the nearest neighbours are listed, so longer bonds may be left out.", "A charge of +2 or +1 came out stable in r²SCAN, and here its energy is only an estimate, so the level that skips it may be false.", "The remaining notes are on the crystal's structure and ground state.", "At its size, the gap in r²SCAN is typically 20 to 40% too narrow, by our tests, and can be under half the real one."]}, "run_times": {"this_property": ["Our DFT code, r²SCAN DFPT permittivity and Born charges with their ground state (6 atoms, 512 k-points, further k-points of its own for the field's response): 32 s on 16 vCPUs (AMD EPYC).", "Our DFT code, RPA@r²SCAN dielectric matrix at one q-point with its ground state (6 atoms, 8 k-points, 694 empty bands, 150 eV screening cutoff): 9 s on 4 vCPUs (AMD EPYC).", "Our DFT code, DD-RSH-CAM single point (6 atoms, 216 k-points): 24 s on 16 vCPUs (AMD EPYC).", "Our DFT code, DD-RSH-CAM's screened stand-in single point with band energies (6 atoms, 216 k-points, bands at 1 k-point): 29 s on 16 vCPUs (AMD EPYC).", "Our DFT code, r²SCAN single point (6 atoms, 128 k-points): 5 s on 4 vCPUs (AMD EPYC).", "Our DFT code, HSE06 single point with band energies (6 atoms, 216 k-points, bands at 1 k-point): 31 s on 16 vCPUs (AMD EPYC).", "Our DFT code, r²SCAN single point with band energies (6 atoms, 216 k-points, bands at 4 k-points): 6 s on 4 vCPUs (AMD EPYC).", "Our DFT code, r²SCAN DFPT Γ-point phonons, permittivity and Born charges with their ground state (6 atoms, 512 k-points, further k-points of its own for the field's response): 42 s on 16 vCPUs (AMD EPYC).", "pydefect, finite-size charge corrections, 43 runs: 2 to 3 s each on 4 vCPUs, summing to 91 s.", "Its runs, timed or not, include those on the perfect crystal, and the semilocal search for the defect's structures."]}}